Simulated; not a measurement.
{"formula": "C10H8BCl2N2", "space_group": "P-1", "property": "effective masses", "method": {"name": "r²SCAN+rVV10 without spin–orbit coupling or phonons, as the bare bands' conductivity masses, averaged over each edge's carriers at 300 K", "program": "The DFT code and BoltzTraP2 26.3.1", "known_error": "We have no test on crystals of molecules or on bands as narrow as its electrons', whose masses depend strongly on the functional, and whose real carriers often hop as small polarons."}, "notes": ["A carrier's mass is the harmonic mean over directions.", "The distance to the next band is the least at one k-point, among the states within 0.1 eV of the edge.", "Coordinates of k are in the reciprocal axes of the conventional cell."], "caution": "Some of these results are doubtful; see the notes after them.", "values": {"electron_mass_mₑ": 3.3, "electron_masses_by_direction_mₑ": {"at 4° from [1−10]": 1.4, "at 17° from [11−1]": 8.2, "at 11° from [111]": 17}, "electron_density_of_states_mass_mₑ": 4.0, "effective_density_of_conduction_states_at_300_K_per_cm3": 2e+20, "conduction_bottom_at": "zone-boundary point k = (0.5, 0, 0.5)", "distance_to_the_next_conduction_band_eV": 0.8, "hole_mass_mₑ": 1.9, "hole_masses_by_direction_mₑ": {"at 6° from [1−10]": 0.82, "at 20° from [110]": 3.5, "normal to the ab plane": 25}, "hole_density_of_states_mass_mₑ": 3.4, "effective_density_of_valence_states_at_300_K_per_cm3": 1.6e+20, "valence_top_at": "zone-boundary point k = (0, 0.5, 0.5)", "distance_to_the_next_valence_band_eV": 2.57}, "structure": {"cell": {"a": 6.831, "b": 8.61, "c": 9.281, "alpha": 68.48, "beta": 77.07, "gamma": 85.9}, "sites": [["C", "2i", 0.153, 0.2011, 0.3843], ["C", "2i", 0.1732, 0.3663, 0.3601], ["C", "2i", 0.1715, 0.1509, 0.2533], ["C", "2i", 0.2049, 0.2699, 0.1016], ["C", "2i", 0.2235, 0.4366, 0.0808], ["C", "2i", 0.2665, 0.5818, 0.9415], ["C", "2i", 0.2943, 0.6045, 0.7823], ["C", "2i", 0.33, 0.8713, 0.8752], ["C", "2i", 0.3421, 0.7623, 0.6691], ["C", "2i", 0.3608, 0.897, 0.7173], ["H", "2i", 0.1239, 0.1115, 0.5045], ["H", "2i", 0.1619, 0.4116, 0.4561], ["H", "2i", 0.1571, 0.0205, 0.2705], ["H", "2i", 0.2181, 0.2359, -0.0015], ["H", "2i", 0.278, 0.4986, 0.7494], ["H", "2i", 0.34, 0.9701, 0.9191], ["H", "2i", 0.3599, 0.7814, 0.5448], ["H", "2i", 0.3985, 1.0217, 0.6319], ["B", "2i", 0.2279, 0.6695, 0.1641], ["N", "2i", 0.2082, 0.4824, 0.2117], ["N", "2i", 0.284, 0.7172, 0.9857], ["Cl", "2i", 0.0221, 0.2333, 0.7754], ["Cl", "2i", 0.4138, 0.7346, 0.2511]], "relaxed_in": "r²SCAN+rVV10", "starting_structure": "a measured one from the Crystallography Open Database"}, "ground_state": {"method": "r²SCAN+rVV10", "program": "dft", "energy_above_hull_meV_per_atom": 233, "magnetic_order": "none"}, "notes_on_the_results": {"notes": ["The gap of these bands, 0.13 eV, is well under HSE06's with spin–orbit coupling, 0.32, so their edges may be other states than the real ones, or have other shapes.", "The remaining notes are on the crystal's structure and ground state.", "In r²SCAN+rVV10, a gap as narrow as this crystal's is often half the real one, or less."]}, "run_times": {"this_property": ["r²SCAN+rVV10 single point with band energies, 6 runs (46 atoms, 45 k-points): from 8 s (bands at 1 k-point) to 42 s (bands at 320 k-points) on 16 vCPUs (AMD EPYC), summing to 2.4 min.", "BoltzTraP2, band interpolation and Boltzmann transport (46 atoms, 2 bands, 581 irreducible k-points): 5 s on 4 vCPUs (AMD EPYC).", "Together these used 39 vCPU-minutes."]}}